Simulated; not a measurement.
{"formula": "LiMn3Se2S4", "space_group": "P-3m1", "property": "band gap", "method": {"name": "HSE06, without phonons or spin–orbit coupling", "program": "dft", "known_error": "In our tests HSE06 and r²SCAN disagreed on which magnets are half-metals, as on Co₂MnSi and Co₂FeSi, and we have no test of one spin's gap against measurement."}, "notes": ["HSE06 exaggerates a metal's splitting of the spins, and can make a half-metal of one that really has no such gap, or no moments.", "The calculation keeps the crystal's symmetry, so it could miss a gap that needs orbitals or charges to order, or atoms to pair.", "The remaining notes are on the crystal's structure and ground state.", "Without a U, r²SCAN+rVV10 can turn an insulating sulfide or selenide with moments into a metal, as r²SCAN did GaV₄S₈ in our tests, though most such metals had no gap in HSE06 either.", "r²SCAN+rVV10 can give a metal moments that are too large, or that the real one lacks, and can choose the wrong order."], "caution": "The crystal's structure or ground state is in some doubt; see the notes after the results.", "structure": {"cell": {"a": 3.468, "c": 17.283}, "sites": [["Li", "1a", 0, 0, 0], ["Mn", "1b", 0, 0, 0.5], ["Mn", "2c", 0, 0, 0.1745], ["Se", "2d", "1/3", "2/3", 0.4166], ["S", "2d", "1/3", "2/3", 0.0934], ["S", "2d", "1/3", "2/3", 0.752]], "relaxed_in": "r²SCAN+rVV10", "starting_structure": "a calculated one from the Open Quantum Materials Database"}, "values": {"band_gap_eV": 0.0, "gap_of_one_spin_eV": 1.44}, "ground_state": {"method": "r²SCAN+rVV10", "program": "dft", "energy_above_hull_meV_per_atom": 28, "band_gap_eV": 0.0, "magnetic_order": "ferromagnetic"}, "notes_on_the_results": {"notes": ["It is a half-metal in HSE06: the minority spin has a gap of 1.44 eV, with the Fermi level about 0.2 eV above the gap's lower edge.", "In r²SCAN+rVV10 it isn't a half-metal.", "The remaining notes are on the crystal's structure and ground state.", "The crystal's relaxation moved far from the starting structure."]}, "run_times": {"this_property": ["HSE06 single point with band energies, 2 runs (10 atoms, 144 k-points, bands at 6 k-points, spin-polarised): 38 s to 2.4 min each on 16 vCPUs (AMD EPYC).", "PBEsol+U single point, 6 runs (10 atoms, 25 k-points, spin-polarised): 4 to 11 s each on 4 vCPUs, summing to 47 s.", "PBEsol+U search for the lowest filling of the orbitals (10 atoms, 25 k-points, spin-polarised, light settings): 41 s on 4 vCPUs (AMD EPYC).", "Together these used 54 vCPU-minutes."]}}